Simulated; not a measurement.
{"material": "TiZn₂ on ZnO(0001)", "family": "contacts to zinc oxide and gallium oxide", "design": {"semiconductor": "ZnO", "face": "(0001)", "contact": "TiZn2"}, "name": "TiZn₂ on ZnO(0001)", "semiconductor": "ZnO", "semiconductor_face": "(0001)", "contact": "TiZn2", "contact_structure": "relaxed from COD 1527930", "contact_space_group": "P6_3/mmc", "spin": "none, so any magnetic order is left out", "terminating_element": null, "segregated_element": null, "method": "Periodic cells of alternating semiconductor and contact, each with two interfaces and its own orientation of the contact, which takes the strain. The learned potential PET-MAD chose each cell's endings and arrangement. Our DFT code then relaxed all but the semiconductor's middle in r²SCAN (PAW, 480 eV). A barrier joins r²SCAN's Fermi level to the bulk's HSE06 band edges through the electrostatic potential in that middle, with spin–orbit coupling in the valence edge. It is the named face's, and the interface energy is the mean of that face's and the opposite one's. The interface energy is against the bulk semiconductor and the strained contact, whose strain energy is the learned potential's, at the chemical potentials given, and against the pure element for any added atoms. A relaxation has settled once its forces are under 0.12 eV/Å and the next step promises under 0.03 eV, or once they are under 0.35 eV/Å and two steps have gained under 0.03 eV.", "check_against_measurements": {"summary": "This method failed its comparison with measurements on such contacts. Against published electron barriers of 28 contacts on ZnO and β-Ga₂O₃, it was 0.57 eV off (root mean square), and 0.28 eV too low on average. The difference between two contacts was 0.75 eV off, which is worse than the 0.25 eV of predicting none, as it makes barriers vary with the metal far more than measured ones do. Compounds and interface energies are unchecked. That comparison came before the search was made to favour stoichiometric faces, and a rerun of most of its cases was still worse than predicting none. The calculated gaps of ZnO and β-Ga₂O₃ are only 2.50 and 4.19 eV, against a measured 3.35 (as quoted in Allen's thesis, University of Canterbury, 2008) and 4.88 (as quoted by Mock et al., Physical Review B 96, 245205, 2017), so hole barriers are probably too low. So these values are this method's, and aren't known to be a real contact's.", "properties": {}}, "notes": ["on this polar face the barrier is rough, as the potential's slope in the semiconductor's middle is followed in a straight line to the face", "every interface is clean and at 0 K; the search lets the outer 3 to 4 Å of each crystal mix, which for a reactive metal can take up most or all of the contact, as that may be only 11 Å thick", "the search is short and can miss the lowest arrangement, and the barriers have no image lowering or band bending", "the k-mesh is shifted to leave out the zone's centre, so states at a band's very edge aren't sampled; a negative barrier means that the Fermi level lies in the band, and its size is rough", "VASP supplied the band edges' small steps from the k-mesh to the true extrema, and the spin–orbit shift", "the search could add or remove outer atoms, so the element that meets the contact needn't be the one that usually ends this face"], "caution": "Some of these results are doubtful; see the notes after them.", "electron_barrier_eV": -0.98, "hole_barrier_eV": 3.48, "hse06_band_gap_eV": 2.5, "interface_energy_J_per_m2": -0.83, "values_are": "means over the cells", "cells_without_a_result": 0, "barrier_standard_error_eV": 0.27, "barrier_standard_error_is": "from the 0.27 eV by which such a contact's cells usually scatter", "chemical_potentials_against_the_elements_eV": {"Zn": -0.17, "O": -3.11, "Ti": -0.33}, "cells": [{"contact_face": "(0001)", "contact_strains_percent": [-1.2, -1.2], "area_angstrom2": 63.6, "formula": "O64Ti26Zn94", "electron_barrier_eV": -0.98, "hole_barrier_eV": 3.48, "interface_energy_J_per_m2": -0.83, "rough_electron_barrier_at_the_opposite_face_eV": 0.09, "depth_of_the_deepest_atom_whose_bonding_differs_from_the_bulks_angstrom": 5.5, "k_mesh": [4, 4, 1], "largest_force_eV_per_angstrom": 0.056, "relaxation_settled": true, "thickest_mixed_layer_angstrom": 1.9, "contact_atoms": 64, "contact_atoms_over_3.6_angstrom_from_the_semiconductors": 32, "structure_from_the_learned_potential": {"lattice_angstrom": [[-1.619, 8.415, 0.0], [-6.478, -5.61, 0.0], [3.347, 2.189, 37.968]], "species": ["Zn", "Zn", "Zn", "Zn", "Zn", "Zn", "Zn", "Zn", "Zn", "Ti", "Ti", "Ti", "Zn", "Zn", "Ti", "O", "Ti", "O", "O", "Ti", "O", "Zn", "O", "Ti", "O", "O", "Zn", "Zn", "Zn", "Zn", "Zn", "Zn", "O", "O", "O", "O", "O", "O", "O", "Zn", "Zn", "Zn", "Zn", "Zn", "Zn", "Zn", "O", "O", "O", "O", "O", "O", "O", "Zn", "Zn", "Zn", "Zn", "Zn", "Zn", "Zn", "O", "O", "O", "O", "O", "O", "O", "Zn", "Zn", "Zn", "Zn", "Zn", "Zn", "Zn", "O", "O", "O", "O", "O", "O", "O", "Zn", "Zn", "Zn", "Zn", "Zn", "Zn", "Zn", "O", "O", "O", "O", "O", "O", "O", "Zn", "Zn", "Zn", "Zn", "Zn", "Zn", "Zn", "O", "O", "O", "O", "O", "O", "O", "Zn", "Zn", "Zn", "Zn", "Zn", "Zn", "Zn", "Zn", "Zn", "Zn", "Zn", "O", "Zn", "Zn", "O", "O", "Zn", "O", "O", "O", "O", "Ti", "Ti", "Ti", "O", "Ti", "O", "O", "O", "O", "O", "O", "O", "Zn", "Ti", "Zn", "Zn", "Ti", "Ti", "Zn", "Zn", "Zn", "Zn", "Zn", "Zn", "Zn", "Zn", "Zn", "Ti", "Ti", "Ti", "Zn", "Zn", "Zn", "Ti", "Ti", "Ti", "Zn", "Zn", "Zn", "Zn", "Zn", "Zn", "Zn", "Zn", "Zn", "Ti", "Ti", "Ti", "Zn", "Zn", "Zn", "Ti", "Ti", "Ti"], "cartesian_positions_angstrom": [[-2.416, 5.236, -15.357], [-2.437, -1.329, -15.327], [-3.956, 0.493, -15.253], [-1.617, 7.582, -15.281], [-3.23, 3.008, -15.206], [-5.738, 2.366, -15.199], [-5.756, -4.172, -15.118], [-0.811, 3.482, -15.111], [-4.752, -1.848, -14.99], [-6.25, 0.079, -13.665], [-1.595, 1.202, -13.665], [-5.19, 4.498, -13.524], [-4.152, 1.971, -13.24], [-6.151, -2.644, -12.836], [-2.302, 4.456, -12.583], [-1.26, 6.084, -12.536], [-3.253, -1.061, -12.49], [-1.482, -0.294, -12.547], [-3.939, 5.517, -12.495], [-7.419, 2.568, -12.278], [-5.914, 3.95, -11.695], [-4.942, 0.794, -11.424], [-2.929, 3.968, -10.732], [-4.664, 4.778, -10.55], [-3.285, -1.755, -10.57], [-7.966, 2.661, -10.476], [-6.787, -3.728, -10.245], [-3.004, 1.868, -10.171], [-5.182, -1.152, -10.059], [-1.853, -0.305, -9.984], [-1.101, 4.259, -9.923], [-6.323, 1.724, -9.799], [-4.852, 4.643, -8.607], [-6.462, -3.776, -8.191], [-1.664, -0.907, -8.136], [-3.233, 1.937, -8.137], [-4.854, -0.971, -8.104], [-1.598, 4.673, -8.096], [-6.48, 1.872, -7.921], [-3.247, 5.624, -7.612], [-4.838, -2.866, -7.578], [-4.821, 2.867, -7.518], [-3.293, 0.05, -7.484], [-0.044, 0.007, -7.46], [-1.582, 2.768, -7.452], [-6.451, -0.04, -7.394], [-4.834, -2.83, -5.614], [-6.477, -0.009, -5.462], [-3.25, 0.006, -5.53], [-4.844, 2.842, -5.565], [-0.013, -0.0, -5.505], [-1.609, 2.807, -5.51], [-3.261, 5.608, -5.641], [-6.458, -3.737, -4.891], [-1.655, 4.686, -4.896], [-4.85, -0.971, -4.894], [-6.464, 1.888, -4.901], [-1.633, -0.949, -4.902], [-3.243, 1.874, -4.891], [-4.847, 4.69, -4.887], [-6.478, -3.74, -2.929], [-1.619, 4.675, -2.929], [-4.858, -0.935, -2.929], [-6.478, 1.87, -2.929], [-1.619, -0.935, -2.929], [-3.239, 1.87, -2.929], [-4.858, 4.675, -2.929], [-4.858, -2.805, -2.296], [-6.478, 0.0, -2.296], [-3.239, 0.0, -2.296], [-4.858, 2.805, -2.296], [0.0, 0.0, -2.296], [-1.619, 2.805, -2.296], [-3.239, 5.61, -2.296], [-4.858, -2.805, -0.316], [-6.478, 0.0, -0.316], [-3.239, 0.0, -0.316], [-4.858, 2.805, -0.316], [0.0, 0.0, -0.316], [-1.619, 2.805, -0.316], [-3.239, 5.61, -0.316], [-6.478, -3.74, 0.316], [-1.619, 4.675, 0.316], [-4.858, -0.935, 0.316], [-6.478, 1.87, 0.316], [-1.619, -0.935, 0.316], [-3.239, 1.87, 0.316], [-4.858, 4.675, 0.316], [-6.478, -3.74, 2.296], [-1.619, 4.675, 2.296], [-4.858, -0.935, 2.296], [-6.478, 1.87, 2.296], [-1.619, -0.935, 2.296], [-3.239, 1.87, 2.296], [-4.858, 4.675, 2.296], [-4.858, -2.805, 2.929], [-6.478, 0.0, 2.929], [-3.239, 0.0, 2.929], [-4.858, 2.805, 2.929], [0.0, 0.0, 2.929], [-1.619, 2.805, 2.929], [-3.239, 5.61, 2.929], [-4.845, -2.793, 4.951], [-6.456, -0.008, 4.922], [-3.261, -0.012, 4.924], [-4.864, 2.826, 4.949], [-0.044, 0.015, 4.95], [-1.607, 2.795, 4.929], [-3.236, 5.605, 4.935], [-6.457, -3.717, 5.629], [-1.603, 4.672, 5.506], [-4.87, -0.916, 5.768], [-6.508, 1.862, 5.459], [-1.668, -0.954, 5.542], [-3.235, 1.861, 5.274], [-4.845, 4.707, 5.672], [-4.623, -2.745, 7.724], [-0.164, 0.224, 7.684], [-4.983, 3.155, 7.745], [-3.344, 5.422, 7.843], [-1.489, 4.636, 7.527], [-3.603, -0.102, 7.921], [-6.309, 0.058, 7.823], [-6.578, 2.004, 7.513], [-1.76, -0.968, 7.628], [-0.73, 2.799, 7.95], [-3.565, 1.914, 8.449], [-5.158, -0.196, 9.403], [-3.76, 4.426, 9.544], [-1.213, 2.434, 9.857], [-3.059, 2.616, 10.134], [-5.006, -0.118, 11.13], [-4.255, 5.207, 11.168], [-3.44, 1.1, 11.343], [-6.599, -3.66, 11.354], [-4.654, -3.804, 11.453], [-3.486, -1.522, 11.508], [-0.476, 0.1, 11.666], [-6.072, -1.644, 11.689], [-6.288, 1.205, 11.73], [-2.492, 5.703, 11.752], [-3.958, 3.428, 11.804], [-2.337, -0.242, 12.489], [-1.453, 6.963, 12.603], [-5.788, 3.037, 12.579], [-1.358, 4.052, 12.569], [-4.735, -2.386, 13.023], [-3.152, 2.228, 13.118], [-0.658, 2.708, 14.592], [-3.983, -0.081, 14.594], [-7.184, 3.671, 14.63], [-3.91, 6.479, 14.62], [-6.376, -0.495, 14.67], [-4.729, 4.21, 14.687], [-1.502, 0.44, 14.736], [-5.5, 1.792, 14.749], [-2.34, 4.614, 14.772], [-1.501, 6.954, 16.076], [-3.126, 2.29, 16.139], [-4.75, -2.382, 16.1], [-2.627, -0.538, 16.697], [-5.83, 3.248, 16.707], [-0.932, 4.12, 16.709], [-3.649, 5.1, 17.206], [-5.295, 0.421, 17.204], [-0.428, 1.327, 17.174], [-1.247, 5.6, 18.701], [-2.859, 0.918, 18.719], [-4.483, -3.74, 18.694], [-6.944, 2.249, 18.687], [-2.074, 3.188, 18.712], [-3.694, -1.478, 18.731], [-2.819, 7.413, 18.711], [-4.425, 2.736, 18.696], [-6.049, -1.936, 18.715], [-3.654, 5.1, 20.194], [-5.286, 0.404, 20.19], [-0.435, 1.342, 20.185], [-2.572, -0.505, 20.788], [-5.822, 3.23, 20.66], [-0.968, 4.161, 20.733], [-1.545, 6.941, 21.308], [-3.107, 2.266, 21.305], [-4.741, -2.38, 21.291]]}, "structure_relaxed_in_r2scan": {"lattice_angstrom": [[-1.619, 8.415, 0.0], [-6.478, -5.61, 0.0], [3.357, 2.165, 37.991]], "species": ["Zn", "Zn", "Zn", "Zn", "Zn", "Zn", "Zn", "Zn", "Zn", "Ti", "Ti", "Ti", "Zn", "Zn", "Ti", "O", "Ti", "O", "O", "Ti", "O", "Zn", "O", "Ti", "O", "O", "Zn", "Zn", "Zn", "Zn", "Zn", "Zn", "O", "O", "O", "O", "O", "O", "O", "Zn", "Zn", "Zn", "Zn", "Zn", "Zn", "Zn", "O", "O", "O", "O", "O", "O", "O", "Zn", "Zn", "Zn", "Zn", "Zn", "Zn", "Zn", "O", "O", "O", "O", "O", "O", "O", "Zn", "Zn", "Zn", "Zn", "Zn", "Zn", "Zn", "O", "O", "O", "O", "O", "O", "O", "Zn", "Zn", "Zn", "Zn", "Zn", "Zn", "Zn", "O", "O", "O", "O", "O", "O", "O", "Zn", "Zn", "Zn", "Zn", "Zn", "Zn", "Zn", "O", "O", "O", "O", "O", "O", "O", "Zn", "Zn", "Zn", "Zn", "Zn", "Zn", "Zn", "Zn", "Zn", "Zn", "Zn", "O", "Zn", "Zn", "O", "O", "Zn", "O", "O", "O", "O", "Ti", "Ti", "Ti", "O", "Ti", "O", "O", "O", "O", "O", "O", "O", "Zn", "Ti", "Zn", "Zn", "Ti", "Ti", "Zn", "Zn", "Zn", "Zn", "Zn", "Zn", "Zn", "Zn", "Zn", "Ti", "Ti", "Ti", "Zn", "Zn", "Zn", "Ti", "Ti", "Ti", "Zn", "Zn", "Zn", "Zn", "Zn", "Zn", "Zn", "Zn", "Zn", "Ti", "Ti", "Ti", "Zn", "Zn", "Zn", "Ti", "Ti", "Ti"], "cartesian_positions_angstrom": [[-2.407, 5.269, -15.394], [-2.436, -1.277, -15.345], [-4.003, 0.517, -15.29], [-1.605, 7.606, -15.333], [-3.251, 3.025, -15.239], [-5.729, 2.411, -15.227], [-5.736, -4.14, -15.24], [-0.841, 3.461, -15.231], [-4.776, -1.815, -15.008], [-6.378, 0.113, -13.751], [-1.576, 1.121, -13.771], [-5.278, 4.507, -13.492], [-4.081, 1.958, -13.227], [-6.241, -2.604, -12.935], [-2.367, 4.458, -12.703], [-1.288, 6.081, -12.493], [-3.228, -0.956, -12.529], [-1.41, -0.274, -12.526], [-4.028, 5.543, -12.525], [-7.522, 2.438, -12.212], [-5.911, 3.998, -11.658], [-5.044, 0.778, -11.493], [-2.91, 4.027, -10.775], [-4.635, 4.813, -10.576], [-3.247, -1.726, -10.549], [-7.978, 2.67, -10.4], [-6.858, -3.776, -10.186], [-3.04, 1.866, -10.271], [-5.132, -1.078, -10.023], [-1.882, -0.307, -9.945], [-1.061, 4.19, -9.957], [-6.339, 1.677, -9.792], [-4.847, 4.645, -8.614], [-6.445, -3.782, -8.136], [-1.661, -0.915, -8.09], [-3.235, 1.933, -8.156], [-4.832, -0.974, -8.053], [-1.602, 4.669, -8.111], [-6.465, 1.856, -7.909], [-3.25, 5.605, -7.626], [-4.82, -2.87, -7.581], [-4.812, 2.863, -7.544], [-3.279, 0.074, -7.476], [-0.031, -0.005, -7.452], [-1.59, 2.767, -7.479], [-6.458, -0.062, -7.4], [-4.829, -2.835, -5.599], [-6.475, -0.016, -5.454], [-3.247, 0.012, -5.51], [-4.842, 2.839, -5.571], [-0.007, -0.008, -5.484], [-1.606, 2.804, -5.517], [-3.258, 5.6, -5.633], [-6.456, -3.739, -4.903], [-1.652, 4.68, -4.906], [-4.844, -0.973, -4.904], [-6.455, 1.882, -4.912], [-1.632, -0.955, -4.913], [-3.239, 1.883, -4.9], [-4.843, 4.684, -4.893], [-6.478, -3.74, -2.929], [-1.619, 4.675, -2.929], [-4.858, -0.935, -2.929], [-6.478, 1.87, -2.929], [-1.619, -0.935, -2.929], [-3.239, 1.87, -2.929], [-4.858, 4.675, -2.929], [-4.858, -2.805, -2.296], [-6.478, 0.0, -2.296], [-3.239, 0.0, -2.296], [-4.858, 2.805, -2.296], [0.0, 0.0, -2.296], [-1.619, 2.805, -2.296], [-3.239, 5.61, -2.296], [-4.858, -2.805, -0.316], [-6.478, 0.0, -0.316], [-3.239, 0.0, -0.316], [-4.858, 2.805, -0.316], [0.0, 0.0, -0.316], [-1.619, 2.805, -0.316], [-3.239, 5.61, -0.316], [-6.478, -3.74, 0.316], [-1.619, 4.675, 0.316], [-4.858, -0.935, 0.316], [-6.478, 1.87, 0.316], [-1.619, -0.935, 0.316], [-3.239, 1.87, 0.316], [-4.858, 4.675, 0.316], [-6.478, -3.74, 2.296], [-1.619, 4.675, 2.296], [-4.858, -0.935, 2.296], [-6.478, 1.87, 2.296], [-1.619, -0.935, 2.296], [-3.239, 1.87, 2.296], [-4.858, 4.675, 2.296], [-4.858, -2.805, 2.929], [-6.478, 0.0, 2.929], [-3.239, 0.0, 2.929], [-4.858, 2.805, 2.929], [0.0, 0.0, 2.929], [-1.619, 2.805, 2.929], [-3.239, 5.61, 2.929], [-4.867, -2.794, 4.973], [-6.451, -0.007, 4.919], [-3.238, -0.003, 4.893], [-4.864, 2.818, 4.922], [-0.039, -0.01, 4.932], [-1.619, 2.804, 4.918], [-3.241, 5.585, 4.934], [-6.49, -3.737, 5.617], [-1.592, 4.671, 5.526], [-4.849, -0.901, 5.767], [-6.492, 1.867, 5.489], [-1.677, -0.97, 5.549], [-3.243, 1.864, 5.312], [-4.855, 4.692, 5.699], [-4.622, -2.737, 7.906], [-0.245, 0.246, 7.634], [-4.986, 3.253, 7.784], [-3.221, 5.408, 7.903], [-1.399, 4.614, 7.536], [-3.649, -0.084, 7.894], [-6.339, 0.163, 7.904], [-6.61, 2.084, 7.525], [-1.778, -1.035, 7.623], [-0.625, 2.772, 8.018], [-3.603, 1.913, 8.414], [-5.124, -0.183, 9.378], [-3.784, 4.384, 9.498], [-1.249, 2.473, 9.867], [-3.075, 2.605, 10.055], [-5.026, -0.076, 11.14], [-4.208, 5.271, 11.189], [-3.408, 1.109, 11.297], [-6.561, -3.66, 11.387], [-4.646, -3.797, 11.38], [-3.476, -1.503, 11.377], [-0.508, 0.113, 11.668], [-6.068, -1.623, 11.601], [-6.265, 1.295, 11.662], [-2.408, 5.7, 11.623], [-3.914, 3.406, 11.732], [-2.378, -0.307, 12.513], [-1.43, 6.99, 12.555], [-5.754, 3.12, 12.555], [-1.331, 4.119, 12.529], [-4.68, -2.375, 12.96], [-3.17, 2.202, 13.049], [-0.675, 2.699, 14.45], [-3.982, -0.069, 14.523], [-7.182, 3.7, 14.587], [-3.898, 6.477, 14.553], [-6.356, -0.503, 14.6], [-4.719, 4.218, 14.624], [-1.491, 0.449, 14.701], [-5.518, 1.792, 14.683], [-2.335, 4.621, 14.723], [-1.495, 6.971, 15.976], [-3.113, 2.294, 16.069], [-4.754, -2.374, 15.997], [-2.63, -0.544, 16.64], [-5.816, 3.258, 16.654], [-0.925, 4.108, 16.645], [-3.636, 5.11, 17.142], [-5.294, 0.421, 17.159], [-0.422, 1.333, 17.146], [-1.238, 5.6, 18.658], [-2.858, 0.921, 18.663], [-4.483, -3.737, 18.643], [-6.94, 2.255, 18.631], [-2.072, 3.193, 18.661], [-3.687, -1.48, 18.684], [-2.812, 7.412, 18.663], [-4.426, 2.735, 18.642], [-6.046, -1.929, 18.662], [-3.644, 5.097, 20.131], [-5.29, 0.408, 20.139], [-0.442, 1.337, 20.137], [-2.559, -0.488, 20.73], [-5.824, 3.233, 20.627], [-0.966, 4.158, 20.697], [-1.545, 6.952, 21.319], [-3.093, 2.272, 21.268], [-4.736, -2.369, 21.267]]}}], "notes_on_the_results": {"known_limit": "This design's search didn't favour stoichiometric faces.", "notes": ["in cell 1 one or more of the contact's atoms have at least four O neighbours, as in their oxide, which the mixed layer's thickness can miss; the barrier is that of this reacted interface", "the chemical potentials given are in the middle of the range that the two crystals allow; the search could add or remove atoms at those, as if from a reservoir, and the interface energy includes what that gained; had the two crystals been their only source, with pure elements left over, the same cells would give about −0.4 J/m², or less if those elements reacted in turn", "at electron barriers under 0.37 eV the Fermi level is inside r²SCAN's own conduction band, whose electrons may hold the barrier up", "in its cell the two crystals have mixed, so the interface isn't abrupt: the barrier there is that of the mixed layer found, and not of the contact's own crystal and face, and the interface energy includes the heat of that reaction, as far as this thin cell and short search let it go"]}, "run_times": ["structure search with the learned potential PET-MAD (184 atoms): 1,725 s on 16 vCPUs (AMD EPYC).", "r²SCAN relaxation in our DFT code (184 atoms): 389 s on 16 vCPUs (AMD EPYC).", "r²SCAN single point in our DFT code (184 atoms): 909 s on 16 vCPUs (AMD EPYC)."]}